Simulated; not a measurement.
{"formula": "LuRh2", "space_group": "Fd-3m", "property": "relaxed structure and ground state", "method": {"name": "RPBE", "program": "dft", "in_general": "The crystal is relaxed with density functional theory in a plane-wave PAW code, using RPBE, a GGA functional, with spin. DFT starts from a learned potential's guess (PET-MAD or PET-OMat) where that lies near the starting structure, and from the starting structure too where the guess goes far. A few collinear magnetic orders are tried wherever a moment survives, and the relaxation keeps the starting symmetry unless such an order lowers it. All this is at 0 K, for perfectly ordered crystals, without zero-point energy, spin–orbit coupling, a Hubbard U or long-range dispersion forces."}, "structure": {"origin_choice": 2, "cell": {"a": 7.533}, "sites": [["Lu", "8a", 0.125, 0.125, 0.125], ["Rh", "16d", 0.5, 0.5, 0.5]], "relaxed_in": "RPBE", "starting_structure": "a measured one from the Crystallography Open Database", "before_relaxation": {"space_group": "Fd-3m", "origin_choice": 2, "cell": {"a": 7.416}, "sites": [["Lu", "8a", 0.125, 0.125, 0.125], ["Rh", "16d", 0.5, 0.5, 0.5]]}}, "values": {"volume_Å3_per_atom": 17.81, "density_g_per_cm3": 11.84, "formation_energy_eV_per_atom": -0.723, "band_gap_eV": 0.0, "magnetic_order": "none"}, "measured": ["Measured at an unlisted temperature: a = 7.416 Å (Transactions of the Metallurgical Society of AIME 236, 1509, 1966; COD 1537888). The relaxed volume is 4.8% larger."], "notes_on_the_results": {"notes": ["Relaxed LuRh₂: space group Fd-3m, 6 atoms in the primitive cell, 17.81 Å³ per atom, 11.84 g/cm³", "Neighbours: Lu has 12 Rh at 3.12 Å and 4 Lu at 3.26 Å. Rh has 6 Rh at 2.66 Å and 6 Lu at 3.12 Å [icosahedron].", "Formation energy: −0.723 eV per atom, from hcp Lu (space group P6_3/mmc) and fcc Rh (space group Fm-3m).", "Magnetism: no moments. No lower state came from starting with parallel spins.", "Band gap (RPBE): none, so it is a metal. The density of states at the Fermi level, averaged over about 0.1 eV, is 0.58 per eV per atom."]}, "run_times": {"this_calculation": ["RPBE single point, 5 runs (6 atoms): from 3 s (7×7×7 k-mesh, light settings) to 8 s (7×7×7 k-mesh, spin-polarised, light settings) on 4 vCPUs, summing to 23 s.", "RPBE relaxation (6 atoms, 7×7×7 k-mesh, 6 steps): 5 s on 4 vCPUs (AMD EPYC).", "RPBE single point with band energies (6 atoms, 432 k-points, bands at 83 k-points): 12 s on 4 vCPUs (Intel Xeon).", "Together these used 2.7 vCPU-minutes."]}}